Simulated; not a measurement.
{"formula": "Tl2CuNpCl8", "space_group": "P2/m", "property": "band gap", "method": {"name": "HSE06, without phonons or spin–orbit coupling", "program": "dft", "known_error": "We have no test on such magnets, and in our tests on four magnetic dioxides of actinides HSE06 missed the measured gap by 0.3 eV on average."}, "notes": ["Whether the gap is direct is judged in the zone of the magnetic cell, which is twice as large as the crystal's primitive cell and folds its bands.", "Spin–orbit coupling, which is left out, splits a partly filled f shell, and may change this gap markedly.", "The remaining notes are on the crystal's structure and ground state.", "r²SCAN binds monovalent Cu in halides too weakly against divalent Cu and the metal, by 0.3 to 0.5 eV for each Cu atom in our tests against measurement. So it makes the real CuCl, CuBr and CuI unstable, and halides with less Cu too stable.", "A partly filled 5f shell has several states in r²SCAN, and a calculation can end in one that is up to 0.1 eV per atom above the lowest, with another gap and another ranking of the magnetic orders.", "The ground state's moments on neptunium are the spins alone, without the orbital moments that spin–orbit coupling brings. The real moments on neptunium, and their order, may be quite different, or they may vanish.", "r²SCAN puts the filled 5f levels of neptunium too high and the empty ones too low, so the real gap may be much wider than r²SCAN's, as it was by 1.5 to 2 eV in our tests of three dioxides.", "r²SCAN+rVV10 can choose the wrong magnetic order, or give one to a crystal that really has none."], "caution": "The crystal's structure or ground state is in some doubt; see the notes after the results.", "structure": {"cell": {"a": 6.96, "b": 7.83, "c": 6.368, "beta": 91.8}, "sites": [["Tl", "2i", 0, 0.2231, 0], ["Cu", "1g", 0.5, 0, 0.5], ["Np", "1h", 0.5, 0.5, 0.5], ["Cl", "2m", 0.2184, 0, 0.3373], ["Cl", "2n", 0.1707, 0.5, 0.2955], ["Cl", "4o", 0.3821, 0.2541, 0.7439]], "relaxed_in": "r²SCAN+rVV10", "starting_structure": "a calculated one from the Alexandria database"}, "values": {"band_gap_eV": 1.79, "gap_type": "direct", "least_direct_gap_eV": 1.79, "band_gap_with_spin_orbit_eV": null}, "ground_state": {"method": "r²SCAN+rVV10", "program": "dft", "energy_above_hull_meV_per_atom": 92, "band_gap_eV": 0.57, "band_gap_with_spin_orbit_eV": 0.49, "magnetic_order": "antiferromagnetic"}, "notes_on_the_results": {"notes": ["HSE06 with spin–orbit coupling isn't set up here for magnets. The change that the coupling makes in r²SCAN+rVV10 would leave a gap of 1.71 eV, but what it does to this partly filled shell there needn't hold in HSE06.", "The remaining notes are on the crystal's structure and ground state.", "The crystal's relaxation moved far from the starting structure."]}, "run_times": {"this_property": ["HSE06 single point with band energies, with its SCF unconverged (24 atoms, 12 k-points, bands at 8 k-points, spin-polarised): 2.1 min on 32 vCPUs (Intel Xeon).", "HSE06 single point with band energies, 2 runs (24 atoms, 12 k-points, bands at 8 k-points, spin-polarised): 12 to 15 min each on 32 vCPUs (Intel Xeon).", "PBEsol+U single point, 2 runs (24 atoms, 4 k-points, spin-polarised): 39 s to 3.0 min each on 4 vCPUs (Intel Xeon).", "PBEsol+U search for the lowest filling of the orbitals (24 atoms, 4 k-points, spin-polarised, light settings): 2.7 min on 4 vCPUs (Intel Xeon).", "Together these used 16 vCPU-hours."]}}